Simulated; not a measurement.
{"formula": "Ni2Cu3Al3", "space_group": "P-1", "property": "plasma frequency and Fermi velocity", "method": {"name": "r²SCAN", "program": "The DFT code and BoltzTraP2 26.3.1", "known_error": "In our tests on 28 metals, its plasma frequencies missed the measured ones by 13% in the median and were mostly too high, most of all in the magnets Fe and FeSn, at 1.7 and 2.6 times the measured."}, "notes": ["BoltzTraP2 interpolated the bands from 12508 irreducible k-points. The sums over the Fermi surface are at 300 K, without spin–orbit coupling. The plasma frequency is Drude's, unscreened. All electrons are taken to have one mean free path λ, which isn't calculated. Correlations that make electrons heavier are left out."], "structure": {"cell": {"a": 5.018, "b": 6.38, "c": 6.569, "alpha": 79.26, "beta": 72.87, "gamma": 74.42}, "sites": [["Ni", "2i", 0.1416, 0.4364, 0.1941], ["Ni", "2i", 0.3571, 0.2974, 0.5748], ["Cu", "2i", 0.1064, 0.9556, 0.6836], ["Cu", "2i", 0.36, 0.5743, 0.8019], ["Cu", "2i", 0.3798, 0.7976, 0.0724], ["Al", "2i", 0.1146, 0.208, 0.9443], ["Al", "2i", 0.1493, 0.6678, 0.4516], ["Al", "2i", 0.3887, 0.0709, 0.3086]], "relaxed_in": "r²SCAN", "starting_structure": "a calculated one from the Alexandria database"}, "values": {"plasma_frequency_eV": 5.63, "rms_fermi_velocity_1e5_m_per_s": 6.84, "resistivity_times_mean_free_path_1e-16_ohm_m2": 11.3, "lowest_plasma_frequency_eV": 5.16, "highest_plasma_frequency_eV": 6.11, "resistivity_times_mean_free_path_along_best_axis_1e-16_ohm_m2": 9.81, "resistivity_times_mean_free_path_along_worst_axis_1e-16_ohm_m2": 13.1}, "ground_state": {"method": "r²SCAN", "program": "dft", "energy_above_hull_meV_per_atom": 73, "magnetic_order": "none"}, "notes_on_the_results": {"notes": ["The plasma frequency is 6.11 eV at 18° from b, 5.59 at 19° from [1−11] and 5.16 at 28° from [10−1], with a root mean square of 5.63. On their own k-mesh, these sums have 0.31 states per eV and atom at the Fermi level.", "The resistivity times λ is 9.81 × 10⁻¹⁶ Ω m² at 19° from [110], 11.4 at 18° from [101] and 13.1 at 28° from [1−1−1], with a harmonic mean of 11.3."]}, "run_times": {"this_property": ["r²SCAN single point with band energies, 32 runs (16 atoms, 240 k-points): from 28 s (bands at 736 k-points) to 1.8 min (bands at 735 k-points) on 16 vCPUs, summing to 25 min.", "BoltzTraP2, band interpolation and Boltzmann transport, 3 runs (16 atoms): from 6 s (6 bands, 221 irreducible k-points) to 18 s (6 bands, 1,522 irreducible k-points) on 4 vCPUs (Intel Xeon), summing to 39 s.", "BoltzTraP2, band interpolation and Boltzmann transport, 2 runs (16 atoms, 7 bands): 40 s (4,422 irreducible k-points) and 4.3 min (12,508 irreducible k-points) on 32 vCPUs (AMD EPYC).", "Together these used 9.2 vCPU-hours."]}}